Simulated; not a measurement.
{"formula": "Mg2RhIr2Zn5", "space_group": "P4/mbm", "property": "electric field gradients and quadrupole couplings", "method": {"name": "r²SCAN", "program": "dft", "known_error": "These runs use's own PAW data, which differ from the ground state's."}, "notes": ["The gradients are for atoms at rest. Vzz is the tensor's principal value of largest size. A coupling is the size of eQVzz/h, for the isotope's tabulated quadrupole moment Q (Stone, IAEA, INDC(NDS)-0833, 2021). A site's number counts its element's sites in the structure's order.", "Spin–orbit coupling is left out, which can move the gradients at and beside Ir. In our tests it moved some heavy elements' by next to nothing, and Bi's in Bi₂Se₃ by over half."], "caution": "Some of these results are doubtful; see the notes after them.", "values": {"sites": {"Mg": {"Vzz_1e21_V_per_m2": -4.19, "asymmetry": 0.86, "isotope": "25Mg", "quadrupole_coupling_size_MHz": 20.2, "highest_NQR_line_MHz": 5.46}, "Rh": {"Vzz_1e21_V_per_m2": 4.02, "asymmetry": 0.0}, "Ir": {"Vzz_1e21_V_per_m2": -9.36, "asymmetry": 0.7, "Vzz_axis": "at right angles to c (towards a neighbouring Mg)", "isotope": "191Ir", "quadrupole_coupling_size_MHz": 185, "highest_NQR_line_MHz": 99.6}, "Zn1": {"Vzz_1e21_V_per_m2": 11.3, "asymmetry": 0.54, "isotope": "67Zn", "quadrupole_coupling_size_MHz": 33.5, "highest_NQR_line_MHz": 9.55}, "Zn2": {"Vzz_1e21_V_per_m2": 9.46, "asymmetry": 0.35, "isotope": "67Zn", "quadrupole_coupling_size_MHz": 27.9, "highest_NQR_line_MHz": 8.19}}}, "structure": {"cell": {"a": 8.901, "c": 3.889}, "sites": [["Mg", "4g", 0.1702, 0.6702, 0], ["Rh", "2a", 0, 0, 0], ["Ir", "4g", 0.3737, 0.8737, 0], ["Zn", "2c", 0, 0.5, 0.5], ["Zn", "8j", 0.0705, 0.1946, 0.5]], "relaxed_in": "r²SCAN", "starting_structure": "a calculated one from the Alexandria database"}, "ground_state": {"method": "r²SCAN", "program": "dft", "energy_above_hull_meV_per_atom": 78, "magnetic_order": "none"}, "notes_on_the_results": {"notes": ["By Löwdin's projections in the DFT code, Ir's d orbitals hold 8.75 electrons, and dxy + dx²−y² − (dxz + dyz)/2 − dz² is −0.03, with z along the axis of Vzz. These counts move charge from anions to cations, so they compare only between sites with like neighbours, and to about 0.03 electron. A positive imbalance makes Vzz more positive, but uneven p orbitals, which aren't counted, often outweigh it.", "The gradient at Ir is less sure than the known error says.", "At Mg, Rh, Zn1 and Zn2, a coarser mesh of k-points may change the gradient by up to a quarter, or by 0.04 × 10²¹ V/m² where it is small.", "Where the asymmetry is near 1, Vzz's sign and axis say little."]}, "run_times": {"this_property": ["r²SCAN single point with electric field gradients (20 atoms, 600 k-points): 45 s on 4 vCPUs (Intel Xeon).", "r²SCAN single point with electric field gradients on a coarser k-mesh as a check (20 atoms, 288 k-points): 25 s on 4 vCPUs (Intel Xeon).", "r²SCAN single point (20 atoms, 288 k-points): 30 s on 16 vCPUs (Intel Xeon).", "Together these used 13 vCPU-minutes."]}}